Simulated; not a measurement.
{"series": "β-Hydride elimination from vinyl in Sn(vinyl)Z3, in the gas", "what_changes": "the ligand Z, which stays", "about": "These values are gathered from the members' own records, and the series may have further members that aren't given here. A pair of members is compared in the methods that have both. The methods disagree on it if two put it in opposite orders, each by more than any stated margin, and it's otherwise too close to tell if one is within that margin. Signs are counted likewise. A percentage is null where the mean size is within the margin. Agreement between methods doesn't show that they're right.", "quantities": [{"quantity": "the reaction's enthalpy at 298 K, in kJ/mol", "methods_and_checks": ["Single points, in Gaussian bases, on PBE0-D3(BJ) structures, with shared vibrational and spin–orbit terms. CCSD(T) is in a triple-zeta basis, with MP2's correction to quadruple zeta. A member may never have been made. The check that follows covers only the members that are marked as within it. On 16 measured enthalpies of reductive elimination (of H2, CH4, SiH4 or a halogen, mostly from groups 13 and 14), ωB97M-V is off by a mean of 11 kJ/mol (3.7%), and passes the marks that were set beforehand."], "members": [{"member": "SnH3(vinyl) (Z = H)", "ωB97M-V": 152.5, "PBE0-D3(BJ)": 171.5, "r²SCAN-D4": 162.0, "ωB97M(2)": 149.7, "CCSD(T)": 149.4}, {"member": "SnMe3(vinyl) (Z = Me)", "ωB97M-V": 158.0, "PBE0-D3(BJ)": 176.5, "r²SCAN-D4": 167.2, "ωB97M(2)": 155.4, "CCSD(T)": 155.4}, {"member": "Sn(vinyl)4 (Z = vinyl, vinyl)", "ωB97M-V": 157.8, "PBE0-D3(BJ)": 176.5, "r²SCAN-D4": 167.0, "ωB97M(2)": 155.5, "CCSD(T)": 155.3}, {"member": "Sn(vinyl)Cl3 (Z = Cl)", "ωB97M-V": 171.6, "PBE0-D3(BJ)": 191.3, "r²SCAN-D4": 182.6, "ωB97M(2)": 169.7, "CCSD(T)": 169.2}], "agreement": {"margin": 4.0, "all methods": {"on_each_member's_sign": {"agree": 4, "disagree": 0}, "on_each_pair's_order": {"agree": 5, "disagree": 0, "too_close_to_tell": 1}}, "PBE0-D3(BJ) against ωB97M-V": {"on_each_member's_sign": {"agree": 4, "disagree": 0}, "on_each_pair's_order": {"agree": 5, "disagree": 0, "too_close_to_tell": 1}, "mean_difference": 19.0, "mean_absolute_difference_as_percent_of_the_mean_size": 11.9, "mean_absolute_difference_in_changes_between_members_as_percent_of_their_mean_size": 6.8}, "r²SCAN-D4 against ωB97M-V": {"on_each_member's_sign": {"agree": 4, "disagree": 0}, "on_each_pair's_order": {"agree": 5, "disagree": 0, "too_close_to_tell": 1}, "mean_difference": 9.72, "mean_absolute_difference_as_percent_of_the_mean_size": 6.1, "mean_absolute_difference_in_changes_between_members_as_percent_of_their_mean_size": 9.9}, "ωB97M(2) against ωB97M-V": {"on_each_member's_sign": {"agree": 4, "disagree": 0}, "on_each_pair's_order": {"agree": 5, "disagree": 0, "too_close_to_tell": 1}, "mean_difference": -2.4, "mean_absolute_difference_as_percent_of_the_mean_size": 1.5, "mean_absolute_difference_in_changes_between_members_as_percent_of_their_mean_size": 5.2}, "CCSD(T) against ωB97M-V": {"on_each_member's_sign": {"agree": 4, "disagree": 0}, "on_each_pair's_order": {"agree": 5, "disagree": 0, "too_close_to_tell": 1}, "mean_difference": -2.65, "mean_absolute_difference_as_percent_of_the_mean_size": 1.7, "mean_absolute_difference_in_changes_between_members_as_percent_of_their_mean_size": 3.8}}}, {"quantity": "the saddle point's enthalpy over the separate reactants at 298 K, in kJ/mol", "methods_and_checks": ["Single points, in Gaussian bases, on PBE0-D3(BJ) structures, with shared vibrational and spin–orbit terms. CCSD(T) is in a triple-zeta basis, with MP2's correction to quadruple zeta. A member may never have been made. The check that follows covers only the members that are marked as within it. A check on 9 measured activation energies (of β-hydride elimination from alkyls of B, Al and Ga, and of the decay of SiH4, Si2H6 and GeH4) missed its marks, as only 5 gave a saddle in PBE0. With ωB97M-V added for such saddles, 9 of the same cases give one, and ωB97M-V is off by a mean of 10 kJ/mol (6.3%), and most on Si2H6, whose saddle lies under its products. Its changes between like molecules are 83% off, and too few are clear for a verdict."], "members": [{"member": "SnH3(vinyl) (Z = H)", "ωB97M-V": 351.1, "PBE0-D3(BJ)": 342.2, "r²SCAN-D4": 328.0, "ωB97M(2)": 358.9, "CCSD(T)": 357.0}, {"member": "SnMe3(vinyl) (Z = Me)", "ωB97M-V": 330.9, "PBE0-D3(BJ)": 317.8, "r²SCAN-D4": 303.3, "ωB97M(2)": 335.9, "CCSD(T)": 333.4}, {"member": "Sn(vinyl)4 (Z = vinyl, vinyl)", "ωB97M-V": 335.6, "PBE0-D3(BJ)": 322.6, "r²SCAN-D4": 304.3, "ωB97M(2)": 340.1, "CCSD(T)": 337.4}, {"member": "Sn(vinyl)Cl3 (Z = Cl)", "ωB97M-V": 353.2, "PBE0-D3(BJ)": 352.1, "r²SCAN-D4": 339.4, "ωB97M(2)": 357.9, "CCSD(T)": 360.2}], "agreement": {"margin": 4.0, "all methods": {"on_each_member's_sign": {"agree": 4, "disagree": 0}, "on_each_pair's_order": {"agree": 4, "disagree": 0, "too_close_to_tell": 2}}, "PBE0-D3(BJ) against ωB97M-V": {"on_each_member's_sign": {"agree": 4, "disagree": 0}, "on_each_pair's_order": {"agree": 5, "disagree": 0, "too_close_to_tell": 1}, "mean_difference": -9.02, "mean_absolute_difference_as_percent_of_the_mean_size": 2.6, "mean_absolute_difference_in_changes_between_members_as_percent_of_their_mean_size": 48.7}, "r²SCAN-D4 against ωB97M-V": {"on_each_member's_sign": {"agree": 4, "disagree": 0}, "on_each_pair's_order": {"agree": 4, "disagree": 0, "too_close_to_tell": 2}, "mean_difference": -24.0, "mean_absolute_difference_as_percent_of_the_mean_size": 7.0, "mean_absolute_difference_in_changes_between_members_as_percent_of_their_mean_size": 69.2}, "ωB97M(2) against ωB97M-V": {"on_each_member's_sign": {"agree": 4, "disagree": 0}, "on_each_pair's_order": {"agree": 5, "disagree": 0, "too_close_to_tell": 1}, "mean_difference": 5.5, "mean_absolute_difference_as_percent_of_the_mean_size": 1.6, "mean_absolute_difference_in_changes_between_members_as_percent_of_their_mean_size": 12.4}, "CCSD(T) against ωB97M-V": {"on_each_member's_sign": {"agree": 4, "disagree": 0}, "on_each_pair's_order": {"agree": 4, "disagree": 0, "too_close_to_tell": 2}, "mean_difference": 4.3, "mean_absolute_difference_as_percent_of_the_mean_size": 1.3, "mean_absolute_difference_in_changes_between_members_as_percent_of_their_mean_size": 23.1}}}]}